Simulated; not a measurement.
{"formula": "Zn2SiO4", "space_group": "Pbca", "property": "phonon spectrum", "method": {"name": "harmonic phonons by finite displacements in r²SCAN", "program": "The DFT code for the forces and phonopy 4.13 for the interpolation, with our own scripts for the force constants and sums", "known_error": "In our tests of r²SCAN on insulators without moments, the highest optical frequency at Γ, without any longitudinal shift, was typically 1.3% from the measured one (91 crystals) and the entropy at 298 K 1.2% (62), with nine in ten within about 6 and 4%, but one soft polar mode was 30% too low."}, "notes": ["The force constants are from frozen waves at 8 distinct wavevectors, on a superlattice that is at least 12 Å across.", "The LO–TO splitting is from Born charges and ε∞ found by perturbation theory with r²SCAN.", "The optical frequencies at Γ are without the shift of the longitudinal modes.", "The sums over the modes are given whether or not the crystal survives to each temperature, and leave out anharmonicity and thermal expansion.", "An instability between the calculated wavevectors could be missed, as could a weak one to a uniform strain.", "The Debye temperature is that of a Debye spectrum with the same mean frequency, and can lie far from the usual one, which rests on the sound waves.", "The dispersion's lines are in the reciprocal axes of the conventional cell, and run from Γ up to the wave that doubles the primitive cell. A point with * is interpolated, which is least sure for the lowest branches, and can make a real mode imaginary. At ζ = 0 the longitudinal modes have their shift for that direction. Only the lowest and the highest modes are listed, and … stands for the rest.", "Wavevectors q are in the reciprocal axes of the conventional cell.", "The remaining notes are on the crystal's structure and ground state.", "The measured crystal that matches it was made under high pressure, and may be only metastable at normal pressure.", "A real form can lie above another if it is made at high pressure or temperature. DFT can also misrank two forms, as r²SCAN puts rutile above anatase, and hcp Co above bcc.", "The gap in r²SCAN is typically 20 to 30% too narrow, by our tests."], "caution": "The crystal's structure or ground state is in some doubt; see the notes after the results.", "values": {"has_imaginary_modes": false, "highest_frequency_cm-1": 1005, "optical_frequencies_at_gamma_cm-1": [58, 68, 69, 72, 80, 80, 80, 86, 87, 94, 99, 100, 101, 102, 107, 107, 113, 114, 118, 119, 124, 125, 127, 130, 136, 138, 143, 146, 149, 150, 152, 158, 158, 160, 166, 166, 168, 171, 173, 179, 180, 182, 183, 189, 194, 197, 199, 205, 206, 208, 223, 226, 226, 231, 234, 238, 241, 241, 241, 242, 245, 249, 255, 263, 269, 275, 275, 278, 289, 321, 326, 326, 327, 332, 336, 341, 347, 347, 352, 352, 352, 354, 358, 361, 367, 383, 394, 401, 411, 413, 416, 417, 418, 425, 427, 446, 453, 455, 455, 455, 461, 461, 462, 462, 467, 468, 472, 476, 485, 521, 524, 524, 528, 539, 547, 555, 561, 568, 575, 590, 597, 597, 601, 602, 602, 611, 613, 615, 621, 621, 623, 625, 633, 837, 842, 843, 845, 848, 849, 850, 854, 870, 871, 871, 872, 874, 879, 900, 900, 903, 903, 907, 910, 913, 915, 919, 926, 929, 932, 937, 964, 969, 974, 979, 980], "highest_longitudinal_frequency_at_gamma_cm-1": 1005, "frequencies_at_zone_boundary_cm-1": {"q = (0, 1/2, 0)": [39, 39, 45, 45, 77, 77, 78, 78, 89, 89, 90, 90, 91, 91, 97, 97, 98, 98, 111, 111, 113, 113, 123, 123, 123, 123, 133, 133, 146, 146, 149, 149, 151, 151, 160, 160, 165, 165, 169, 169, 171, 171, 172, 172, 181, 181, 192, 192, 198, 198, 201, 201, 210, 210, 222, 222, 232, 232, 241, 241, 242, 242, 249, 249, 258, 258, 271, 271, 281, 281, 292, 292, 324, 324, 330, 330, 334, 334, 341, 341, 347, 347, 355, 355, 366, 366, 367, 367, 387, 387, 409, 409, 416, 416, 416, 416, 426, 426, 450, 450, 453, 453, 458, 458, 462, 462, 467, 467, 472, 472, 479, 479, 522, 522, 529, 529, 542, 542, 558, 558, 572, 572, 598, 598, 601, 601, 604, 604, 612, 612, 619, 619, 625, 625, 628, 628, 839, 839, 843, 843, 848, 848, 856, 856, 870, 870, 876, 876, 885, 885, 901, 901, 906, 906, 913, 913, 918, 918, 929, 929, 932, 932, 963, 963, 974, 974, 980, 980], "q = (0, 0, 1/2)": [49, 49, 50, 50, 63, 63, 77, 77, 83, 83, 89, 89, 91, 91, 96, 96, 106, 106, 108, 108, 118, 118, 119, 119, 126, 126, 132, 132, 135, 135, 144, 144, 147, 147, 162, 162, 166, 166, 171, 171, 176, 176, 176, 176, 178, 178, 194, 194, 202, 202, 206, 206, 224, 224, 228, 228, 234, 234, 236, 236, 243, 243, 246, 246, 256, 256, 262, 262, 275, 275, 282, 282, 323, 323, 326, 326, 343, 343, 346, 346, 346, 346, 357, 357, 357, 357, 362, 362, 396, 396, 397, 397, 420, 420, 423, 423, 431, 431, 434, 434, 454, 454, 456, 456, 464, 464, 469, 469, 471, 471, 483, 483, 521, 521, 524, 524, 552, 552, 559, 559, 582, 582, 588, 588, 600, 600, 606, 606, 616, 616, 618, 618, 625, 625, 633, 633, 843, 843, 843, 843, 850, 850, 850, 850, 872, 872, 872, 872, 875, 875, 898, 898, 907, 907, 910, 910, 915, 915, 918, 918, 937, 937, 951, 951, 986, 986, 998, 998], "q = (0, 1/2, 1/2)": [55, 55, 55, 55, 68, 68, 68, 68, 88, 88, 88, 88, 94, 94, 94, 94, 105, 105, 105, 105, 116, 116, 116, 116, 135, 135, 135, 135, 139, 139, 139, 139, 160, 160, 160, 160, 170, 170, 170, 170, 174, 174, 174, 174, 182, 182, 182, 182, 204, 204, 204, 204, 215, 215, 215, 215, 233, 233, 233, 233, 248, 248, 248, 248, 264, 264, 264, 264, 283, 283, 283, 283, 324, 324, 324, 324, 343, 343, 343, 343, 351, 351, 351, 351, 360, 360, 360, 360, 398, 398, 398, 398, 421, 421, 421, 421, 432, 432, 432, 432, 454, 454, 454, 454, 468, 468, 468, 468, 477, 477, 477, 477, 522, 522, 522, 522, 555, 555, 555, 555, 584, 584, 584, 584, 602, 602, 602, 602, 619, 619, 619, 619, 627, 627, 627, 627, 842, 842, 842, 842, 851, 851, 851, 851, 874, 874, 874, 874, 889, 889, 889, 889, 907, 907, 907, 907, 916, 916, 916, 916, 944, 944, 944, 944, 990, 990, 990, 990], "q = (1/2, 0, 1/2)": [66, 66, 66, 66, 82, 82, 82, 82, 101, 101, 101, 101, 107, 107, 107, 107, 119, 119, 119, 119, 128, 128, 128, 128, 150, 150, 150, 150, 157, 157, 157, 157, 169, 169, 169, 169, 175, 175, 175, 175, 191, 191, 191, 191, 194, 194, 194, 194, 205, 205, 205, 205, 213, 213, 213, 213, 237, 237, 237, 237, 247, 247, 247, 247, 277, 277, 277, 277, 280, 280, 280, 280, 326, 326, 326, 326, 340, 340, 340, 340, 346, 346, 346, 346, 360, 360, 360, 360, 373, 373, 373, 373, 399, 399, 399, 399, 428, 428, 428, 428, 453, 453, 453, 453, 466, 466, 466, 466, 476, 476, 476, 476, 542, 542, 542, 542, 552, 552, 552, 552, 582, 582, 582, 582, 600, 600, 600, 600, 616, 616, 616, 616, 629, 629, 629, 629, 846, 846, 846, 846, 849, 849, 849, 849, 870, 870, 870, 870, 893, 893, 893, 893, 908, 908, 908, 908, 925, 925, 925, 925, 938, 938, 938, 938, 993, 993, 993, 993], "q = (1/2, 0, 0)": [72, 72, 74, 74, 75, 75, 86, 86, 91, 91, 100, 100, 108, 108, 110, 110, 116, 116, 125, 125, 130, 130, 142, 142, 144, 144, 146, 146, 152, 152, 153, 153, 165, 165, 165, 165, 178, 178, 178, 178, 187, 187, 188, 188, 193, 193, 196, 196, 204, 204, 207, 207, 213, 213, 227, 227, 230, 230, 240, 240, 244, 244, 249, 249, 278, 278, 278, 278, 280, 280, 280, 280, 320, 320, 327, 327, 338, 338, 342, 342, 348, 348, 351, 351, 354, 354, 361, 361, 370, 370, 378, 378, 395, 395, 401, 401, 427, 427, 428, 428, 452, 452, 461, 461, 463, 463, 464, 464, 472, 472, 477, 477, 538, 538, 543, 543, 546, 546, 566, 566, 574, 574, 577, 577, 604, 604, 608, 608, 615, 615, 617, 617, 628, 628, 628, 628, 843, 843, 845, 845, 848, 848, 853, 853, 869, 869, 871, 871, 888, 888, 894, 894, 902, 902, 910, 910, 927, 927, 929, 929, 939, 939, 947, 947, 984, 984, 996, 996], "q = (1/2, 1/2, 1/2)": [73, 73, 73, 73, 88, 88, 88, 88, 102, 102, 102, 102, 107, 107, 107, 107, 118, 118, 118, 118, 128, 128, 128, 128, 143, 143, 143, 143, 165, 165, 165, 165, 168, 168, 168, 168, 176, 176, 176, 176, 191, 191, 191, 191, 194, 194, 194, 194, 201, 201, 201, 201, 205, 205, 205, 205, 239, 239, 239, 239, 249, 249, 249, 249, 278, 278, 278, 278, 282, 282, 282, 282, 324, 324, 324, 324, 344, 344, 344, 344, 345, 345, 345, 345, 358, 358, 358, 358, 374, 374, 374, 374, 399, 399, 399, 399, 427, 427, 427, 427, 455, 455, 455, 455, 466, 466, 466, 466, 476, 476, 476, 476, 544, 544, 544, 544, 550, 550, 550, 550, 585, 585, 585, 585, 594, 594, 594, 594, 621, 621, 621, 621, 627, 627, 627, 627, 845, 845, 845, 845, 850, 850, 850, 850, 881, 881, 881, 881, 881, 881, 881, 881, 912, 912, 912, 912, 926, 926, 926, 926, 935, 935, 935, 935, 993, 993, 993, 993], "q = (1/2, 1/2, 0)": [75, 75, 75, 75, 83, 83, 83, 83, 96, 96, 96, 96, 112, 112, 112, 112, 121, 121, 121, 121, 132, 132, 132, 132, 149, 149, 149, 149, 157, 157, 157, 157, 164, 164, 164, 164, 178, 178, 178, 178, 186, 186, 186, 186, 196, 196, 196, 196, 203, 203, 203, 203, 210, 210, 210, 210, 232, 232, 232, 232, 253, 253, 253, 253, 278, 278, 278, 278, 283, 283, 283, 283, 327, 327, 327, 327, 337, 337, 337, 337, 350, 350, 350, 350, 357, 357, 357, 357, 372, 372, 372, 372, 400, 400, 400, 400, 426, 426, 426, 426, 458, 458, 458, 458, 464, 464, 464, 464, 474, 474, 474, 474, 540, 540, 540, 540, 555, 555, 555, 555, 577, 577, 577, 577, 604, 604, 604, 604, 621, 621, 621, 621, 625, 625, 625, 625, 843, 843, 843, 843, 852, 852, 852, 852, 879, 879, 879, 879, 883, 883, 883, 883, 906, 906, 906, 906, 930, 930, 930, 930, 942, 942, 942, 942, 990, 990, 990, 990]}, "dispersion_cm-1": {"(ζ, 0, 0)": {"ζ = 0": [0, 0, 0, 58, 68, 69, 72, 80, 80, 81, 86, 87, 94, 99, 100, 101, 102, "…", 969, 974, 979, 980, 1000], "ζ = 1/4*": [38, 40, 73, 73, 74, 83, 87, 87, 90, 92, 92, 94, 98, 102, 107, "…", 963, 976, 981, 984, 1001], "ζ = 1/2": [72, 72, 74, 74, 75, 75, 86, 86, 91, 91, 100, 100, 108, 108, 110, 110, 116, 116, 125, 125, 130, 130, 142, 142, 144, 144, 146, 146, 152, 152, "…", 929, 929, 939, 939, 947, 947, 984, 984, 996, 996]}, "(0, ζ, 0)": {"ζ = 0": [0, 0, 0, 59, 68, 69, 72, 80, 80, 81, 86, 87, 94, 99, 100, 101, 102, "…", 964, 969, 979, 980, 980], "ζ = 1/4*": [20, 24, 48, 56, 61, 73, 75, 79, 83, 83, 85, 90, 92, 98, 98, "…", 964, 971, 979, 979, 980], "ζ = 1/2": [39, 39, 45, 45, 77, 77, 78, 78, 89, 89, 90, 90, 91, 91, 97, 97, 98, 98, 111, 111, 113, 113, 123, 123, 123, 123, 133, 133, 146, 146, 149, 149, "…", 929, 929, 932, 932, 963, 963, 975, 975, 980, 980]}, "(0, 0, ζ)": {"ζ = 0": [0, 0, 0, 58, 68, 69, 72, 80, 80, 81, 86, 87, 96, 99, 100, 101, 102, "…", 969, 974, 979, 980, 1005], "ζ = 1/4*": [26, 27, 45, 60, 65, 69, 70, 77, 81, 84, 88, 88, 91, 95, 100, "…", 963, 981, 983, 989, 1003], "ζ = 1/2": [49, 49, 50, 50, 63, 63, 77, 77, 83, 83, 89, 89, 91, 91, 96, 96, 106, 106, 108, 108, 118, 118, 119, 119, 126, 126, 132, 132, 135, 135, "…", 918, 918, 937, 937, 951, 951, 986, 986, 998, 998]}}, "density_of_states": {"bin_width_cm-1": 100, "percent_of_modes": [8, 21, 14, 12, 12, 8, 6, 0, 9, 10, 0]}, "mean_frequency_cm-1": 423, "mean_frequency_by_element_cm-1": {"Zn": 186, "Si": 581, "O": 501}, "debye_temperature_of_the_mean_frequency_K": 811, "widest_gap_cm-1": 203, "branch_groups": [{"branches": 72, "range_cm-1": [0, 299], "kinetic_energy_percent": {"Zn": 58, "O": 35}}, {"branches": 40, "range_cm-1": [319, 486], "kinetic_energy_percent": {"O": 69, "Si": 19, "Zn": 12}}, {"branches": 24, "range_cm-1": [521, 634], "kinetic_energy_percent": {"O": 87}}, {"branches": 8, "range_cm-1": [837, 856], "kinetic_energy_percent": {"O": 90}}, {"branches": 24, "range_cm-1": [868, 1005], "kinetic_energy_percent": {"O": 62, "Si": 38}}], "zero_point_energy_meV_per_atom": 78.6, "vibrational_free_energy_meV_per_atom": {"50 K": 78, "100 K": 77, "200 K": 68, "298 K": 53, "600 K": -29, "1000 K": -189}, "vibrational_entropy_J_per_K_mol_atoms": {"50 K": 1.3, "100 K": 4.8, "200 K": 12.1, "298 K": 18.3, "600 K": 32.5, "1000 K": 44.3}, "isochoric_heat_capacity_J_per_K_mol_atoms": {"50 K": 2.9, "100 K": 7.5, "200 K": 13.8, "298 K": 17.5, "600 K": 22.3, "1000 K": 23.9}, "isochoric_specific_heat_at_298_K_J_per_g_K": 0.551, "mean_on_site_force_constant_N_per_m": {"Zn": 183, "Si": 711, "O": 301}, "rms_displacement_along_one_axis_at_298_K_Å": {"Zn": 0.088, "Si": 0.07, "O": 0.088}, "rms_displacement_along_one_axis_at_0_K_Å": {"Zn": 0.043, "Si": 0.041, "O": 0.056}, "rms_displacement_by_axis_at_298_K_Å": {"Zn": {"a": 0.083, "b": 0.091, "c": 0.09}, "Si": {"a": 0.07, "b": 0.07, "c": 0.071}, "O": {"a": 0.088, "b": 0.088, "c": 0.089}}}, "measured": ["Measured on Zn2SiO4 (willemite, R-3): Debye temperature 815 K (298 K, calorimetric, effective value from room-temperature heat capacity).", "Measured on Zn2SiO4 (R-3): heat capacity 123.3 J/(mol K) (298.15 K, evaluated compilation).", "Measured on Zn2SiO4 (willemite, R-3): heat capacity 123.3 J/(mol K) (298 K).", "Measured on Zn2SiO4 (R-3): heat capacity 29.48 cal/(mol K) (single crystal, 298.15 K).", "Measured on Zn2SiO4 (R-3): standard entropy 131.5 J/(mol K), or 18.79 J/(K·mol of atoms) (298 K).", "Measured on Zn2SiO4 (hexagonal, R-3): standard entropy 131.4 J/(mol K) (298 K).", "Measured on Zn2SiO4 (willemite, R-3): standard entropy 131.4 J/(mol K) (298.15 K, calorimetry)."], "structure": {"cell": {"a": 6.108, "b": 10.905, "c": 9.678}, "sites": [["Zn", "8c", 0.0563, 0.1594, 0.185], ["Zn", "8c", 0.1539, 0.5634, 0.9193], ["Si", "8c", 0.1371, 0.6246, 0.6196], ["O", "8c", 0.0758, 0.1359, 0.9814], ["O", "8c", 0.0971, 0.5132, 0.7301], ["O", "8c", 0.1495, 0.0987, 0.5231], ["O", "8c", 0.1686, 0.7511, 0.2148]], "relaxed_in": "r²SCAN", "starting_structure": "a measured one from the Crystallography Open Database"}, "ground_state": {"method": "r²SCAN", "program": "dft", "energy_above_hull_meV_per_atom": 45, "magnetic_order": "none"}, "notes_on_the_results": {"notes": ["The zone's boundary is listed only where a wave doubles the cell. The softest mode there has 60% of its kinetic energy on Zn, 28% on O and 12% on Si, and moves the atoms mostly along a.", "The remaining notes are on the crystal's structure and ground state.", "The crystal lies 45 meV per atom above another structure of this formula, a measured one (COD 9007627) in space group R-3."]}, "run_times": {"this_property": ["r²SCAN single point, 192 runs: from 17 s (56 atoms, 32 k-points) to 76 s (112 atoms, 16 k-points) on 16 vCPUs, summing to 2.6 h.", "r²SCAN DFPT permittivity and Born charges with their ground state (56 atoms, 16 k-points, further k-points of its own for the field's response): 57 s on 16 vCPUs (AMD EPYC).", "phonopy, phonon spectrum and thermal properties from given force constants (56 atoms): 13 s on 4 vCPUs (AMD EPYC).", "phonopy, phonon density of states from given force constants (56 atoms): 4 s on 4 vCPUs (AMD EPYC).", "phonopy, phonon dispersion from given force constants (56 atoms): 3 s on 4 vCPUs (AMD EPYC).", "Together these used 41 vCPU-hours."]}}